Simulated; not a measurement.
{"formula": "MgIn8Sn2", "space_group": "C2/m", "property": "plasma frequency and Fermi velocity", "method": {"name": "r²SCAN", "program": "The DFT code and BoltzTraP2 26.3.1", "known_error": "In our tests on 28 metals, its plasma frequencies missed the measured ones by 13% in the median and were mostly too high, most of all in the magnets Fe and FeSn, at 1.7 and 2.6 times the measured."}, "notes": ["BoltzTraP2 interpolated the bands from 11323 irreducible k-points. The sums over the Fermi surface are at 300 K, without spin–orbit coupling. The plasma frequency is Drude's, unscreened. All electrons are taken to have one mean free path λ, which isn't calculated. Correlations that make electrons heavier are left out.", "The remaining notes are on the crystal's structure and ground state.", "r²SCAN puts grey tin, the reference for Sn, about 0.1 eV per atom too far below white tin, the metal (against the real difference in Mehl et al., arXiv:2010.07168). So a metal's formation energy can be about 0.1 eV too high for each Sn atom, as our fit to measured intermetallics also finds, with a wide scatter. That changes its energy above the hull only where elemental Sn is a competing phase."], "values": {"plasma_frequency_eV": 4.75, "rms_fermi_velocity_1e5_m_per_s": 8.18, "resistivity_times_mean_free_path_1e-16_ohm_m2": 19.1, "lowest_plasma_frequency_eV": 3.87, "highest_plasma_frequency_eV": 5.41, "resistivity_times_mean_free_path_along_best_axis_1e-16_ohm_m2": 15.3, "resistivity_times_mean_free_path_along_worst_axis_1e-16_ohm_m2": 27.5}, "structure": {"cell": {"a": 12.187, "b": 9.403, "c": 5.486, "beta": 94.75}, "sites": [["Mg", "2a", 0, 0, 0], ["In", "4i", 0.2515, 0, 0.0946], ["In", "4i", 0.3923, 0, 0.6498], ["In", "8j", 0.0835, 0.2759, 0.8039], ["Sn", "4i", 0.131, 0, 0.5485]], "relaxed_in": "r²SCAN", "starting_structure": "a calculated one from the Alexandria database"}, "ground_state": {"method": "r²SCAN", "program": "dft", "energy_above_hull_meV_per_atom": 96, "magnetic_order": "none"}, "notes_on_the_results": {"notes": ["The plasma frequency is 5.41 eV at 3° from c, 4.85 at 3° from the normal to the bc plane and 3.87 along b, with a root mean square of 4.75. On their own k-mesh, these sums have 0.37 states per eV and atom at the Fermi level.", "The resistivity times λ is 15.3 × 10⁻¹⁶ Ω m² normal to the ab plane, 18.0 along a and 27.5 along b, with a harmonic mean of 19.1."]}, "run_times": {"this_property": ["r²SCAN single point with band energies, 17 runs (11 atoms, 147 k-points): from 19 s (bands at 76 k-points) to 2.7 min (bands at 1,887 k-points) on 16 vCPUs (Intel Xeon), summing to 19 min.", "BoltzTraP2, band interpolation and Boltzmann transport, 4 runs (11 atoms): from 3 s (5 bands, 76 irreducible k-points) to 12 s (7 bands, 1,448 irreducible k-points) on 4 vCPUs (AMD EPYC), summing to 24 s.", "BoltzTraP2, band interpolation and Boltzmann transport, 2 runs (11 atoms): 40 s (6 bands, 4,057 irreducible k-points) and 5.8 min (7 bands, 11,323 irreducible k-points) on 32 vCPUs.", "Together these used 8.7 vCPU-hours."]}}